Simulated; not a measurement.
{"property": "adsorption energy", "adsorbate": "Co2(CO)8", "adsorbate_name": "dicobalt octacarbonyl", "adsorbate_formula": "C8Co2O8", "surface": "α-cristobalite SiO₂(101) with 4.9 single silanols per nm²", "series": ["Adsorption of Co2(CO)8 on the metals, nitrides and oxides that meet in selective deposition, changing the surface"], "definition": "The energy of the slab with one adsorbate, less those of the relaxed clean slab and the free adsorbate, so that a negative one means binding. It has no zero-point, thermal or spin–orbit term.", "method": "Plane-wave PAW DFT, with a dipole correction and Gaussian smearing of 0.01 eV, extrapolated to none. r²SCAN+rVV10 relaxed the slabs at a cutoff of 570 eV with the Γ point. rev-vdW-DF2, RPBE-D3, HSE06-D3 and ωB97M-V are self-consistent single points on those structures, at 510 eV (570 for ωB97M-V). D3 is the dftd3 library's, with zero damping for RPBE and Becke–Johnson damping for HSE06. The free adsorbate is in a box, at Γ, relaxed from a conformer that the learned potential OrbMol chose. The DFT code's cutoffs are the middle of a smooth edge, and its single points have its search for lower electronic states. The slab's runs have no spin, and that with the adsorbate was tested for a magnetic state.", "slab": "The slab was cut from the bulk crystal, with two sheets of tetrahedra. Its lowest layers are held at the bulk's places, and their cut bonds are capped with H. Its top was annealed with the learned potential PET-MAD-S 1.6, and r²SCAN+rVV10 then chose among several forms. Its cell has 64 O, 32 Si and 16 H, and one adsorbate on one side, which is 0.61 per nm².", "search": "The learned potential PET-MAD with D3 and another learned potential proposed poses from 240 starts and 52 further moves. DFT took a few steps in 10 trials, and went on to relax 4. The search was for the whole molecule, and didn't look for its reactions, whose products may lie much lower. Starts were put in contact, so a barrier may lie between the gas and a structure here.", "known_errors": "Against 14 measured energies of small molecules on hydroxylated silica, r²SCAN+rVV10 failed our check. It missed them by 0.51 eV on average (95% of their mean), mostly binding too strongly, and changes between like cases by 0.30 eV (326%). The other methods' errors in the energies were 83% in rev-vdW-DF2, 78% in RPBE-D3, 101% in HSE06-D3 and 93% in ωB97M-V. All but one of those cases set a powder against the best site of a small patch of glass, which has deep hollows and strained Si. They leave out additions across a Si–O bond, by a rule made after the first results. On quartz, the one crystal, r²SCAN+rVV10's error was 5%. None of those adsorbates had Co. In 76 adsorptions of molecules on silicon and, less often, its oxide and nitride, mostly weak ones, the mean differences from our values corrected to CCSD(T) were 8% (0.05 eV) for r²SCAN+rVV10, 10% for rev-vdW-DF2, 12% for ωB97M-V, 15% for RPBE-D3 and 17% for HSE06-D3. In 70 random cases, two searches that were at least as thorough as this one differed by over 0.05 eV in five (by up to 1.2 eV, or about 50%), and in a sixth only one of them found a minimum with the molecule whole. So a lower structure is missed in a few per cent or more. In 25 cases, 1.3 to 2 times the area moved the energy by 0.02 eV on average (1%), and 0.19 at most. In 27 cases on nine crystalline faces, a slab half as thick again moved it by 0.01 eV on average (1%) and 0.08 at most, but on rutile TiO₂(110) the thickness moved it by up to 0.3 eV (12%).", "notes": ["Relaxed again without the slab, the molecule ended 0.07 eV below its first form in r²SCAN+rVV10, and the energies count from that lower one, which needn't be the lower in the other functionals."], "adsorption_energy_eV": {"r²SCAN+rVV10": -0.69, "rev-vdW-DF2": -0.52, "RPBE-D3": -0.53, "HSE06-D3": -0.7, "ωB97M-V": -0.71}, "agreement": "The 5 functionals agree on the sign. They span 0.19 eV, or 28% of r²SCAN+rVV10's value.", "log10_of_the_desorption_rate_per_s": {"about": "Only an estimate, which takes the binding energy for the barrier. Its prefactor of 1e16 per second is assumed, and could be off by two or three powers of ten. Each 0.1 eV of error in the energy is about another, and r²SCAN+rVV10 mostly binds too strongly, so the true rate is probably higher, and may lie outside the range. A reaction may come first.", "150 °C": {"r²SCAN+rVV10": 8, "range_over_the_functionals": [8, 10]}, "300 °C": {"r²SCAN+rVV10": 10, "range_over_the_functionals": [10, 11]}}, "in_r²SCAN+rVV10": {"geometry": {"about": "A bond here is a distance within 0.4 Å of the sum of two covalent radii, or 0.3 Å with H.", "binding": "No atom of it is within bonding distance of the surface. It accepts 1 hydrogen bond. Within the adsorbate 2 Co–C bonds formed.", "hydrogen_bonds_ang": [{"surface O–H···O": 2.18}], "height_of_its_lowest_O_over_the_outermost_O_ang": 0.52, "its_most_changed_bonds_free_and_adsorbed_ang": {"Co–C": [[1.935, 1.904], [1.935, 1.914], [1.778, 1.764], [1.791, 1.783]]}, "largest_move_in_the_slab_but_for_H_ang": {"O": 0.18}, "shortest_distance_to_its_periodic_images_ang": 7.13}, "parts_of_the_energy_eV": {"straining_the_slab": 0.05, "straining_the_adsorbate": 0.03, "joining_the_two_in_those_shapes": -0.77}, "rVV10's_term_within_the_whole_eV": -0.46, "bader_charges_e": {"net_on_the_adsorbate's_atoms": -0.02, "at_its_closest_bonds_before_and_after": {"surface H (which had bonds to 1 O)": [0.62, 0.63], "adsorbate O (which had bonds to 1 C)": [-1.18, -1.21]}}, "dipole_of_the_free_adsorbate_debye": 1.09, "shift_of_the_vacuum_level_on_adsorption_eV": -0.21, "other_relaxed_structures": [{"binding": "No atom of it is within bonding distance of the surface. It accepts 2 hydrogen bonds. Within the adsorbate 2 Co–C bonds formed.", "energy_from_the_same_zero_eV": -0.68}], "structure": {"about": "In Å, from the slab's nearest atom, with z along the outward normal.", "cell_ang": [[12.857, 0.0, 0.0], [-2.052, 12.692, 0.0], [0.0, 0.0, 29.0]], "adsorbate": ["Co 3.46 -0.08 2.93", "C 3.13 1.66 3.18", "O 2.91 2.77 3.33", "C 2.05 -0.71 2.07", "O 1.11 -1.08 1.54", "C 3.28 -0.48 4.66", "O 3.14 -0.75 5.76", "C 4.51 -1.67 2.77", "O 4.45 -2.82 2.97", "Co 5.83 -0.37 2.15", "C 6.41 -1.51 0.92", "O 6.87 -2.28 0.21", "C 6.75 -0.73 3.65", "O 7.33 -0.96 4.60", "C 4.36 0.47 1.27", "O 4.07 1.07 0.32", "C 6.73 1.13 1.83", "O 7.33 2.07 1.59"], "nearest_atoms_of_the_slab": ["H 0.00 0.00 0.00", "H 0.74 -2.73 -0.21", "H 9.06 3.13 -0.05", "H 6.39 3.68 -0.34", "O 4.92 -0.79 -1.71", "O 8.64 3.95 -0.32", "O -0.11 -2.72 -0.66", "O -0.47 0.78 -0.30", "O 6.03 -4.08 -2.13", "O 8.62 -3.98 -1.69", "O 5.49 3.70 -0.68", "O 3.71 2.62 -2.39", "O 7.43 -0.58 -2.40", "O 3.40 -2.46 -0.29", "O 6.07 1.58 -2.21", "Si 5.26 2.98 -2.12", "H 3.62 -3.39 -0.20", "O 9.17 0.41 -0.63", "Si 7.34 -4.95 -1.76", "O 6.98 -5.66 -0.34", "Si 3.64 -1.78 -1.75", "O 2.31 -0.92 -2.09", "Si 5.96 0.03 -2.63", "H 10.08 0.41 -0.30", "O 1.20 2.42 -1.66", "Si 8.98 -0.23 -2.12", "O 9.79 -1.62 -2.24"]}}, "orbital_levels_from_the_vacuum_eV": {"about": "A thin slab's edges differ from a thick crystal's, and may be those of either face. An empty level within 1.2 eV of the vacuum is left out.", "r²SCAN+rVV10": {"clean_slab_over_the_whole_zone": {"highest_filled": -8.31, "lowest_empty": -1.59}, "free_adsorbate": {"highest_filled": -6.1, "lowest_empty": -2.96}, "with_the_adsorbate_on_the_mesh": {"highest_filled": -6.04, "lowest_empty": -2.93, "shares_of_those_on_the_adsorbate": [1.0, 0.99]}}, "HSE06": {"clean_slab_over_the_whole_zone": {"highest_filled": -9.17, "lowest_empty": -1.4}, "free_adsorbate": {"highest_filled": -6.64, "lowest_empty": -2.52}, "with_the_adsorbate_on_the_mesh": {"highest_filled": -6.56, "lowest_empty": -2.44, "shares_of_those_on_the_adsorbate": [1.0, 0.99]}}}, "runs_below": "They are those on the slab with its adsorbate, and any that ran out of memory. The references' had like inputs, and are left out with their warnings. The first steps were stopped after six on purpose, which the DFT code can call a failure.", "run_times": ["relaxations with a learned potential, and not DFT (130 atoms): 48 s on one shared H100.", "search for poses with the learned potential PET-MAD-S 1.6.0 and D3 (130 atoms): 2,269 s on 16 vCPUs (AMD EPYC).", "r²SCAN+rVV10 first steps from several poses in the DFT code, 3 runs (130 atoms): 226 to 544 s each on 8 vCPUs (AMD EPYC).", "r²SCAN+rVV10 relaxation, 4 runs (130 atoms): 208 to 421 s each on 8 vCPUs (AMD EPYC).", "run in the DFT code that needed more memory, 2 runs: 191 to 193 s each on 8 vCPUs (AMD EPYC).", "r²SCAN+rVV10 single point, 2 runs (130 atoms): 196 to 259 s each on 16 vCPUs (AMD EPYC).", "rev-vdW-DF2 and RPBE single points (130 atoms): 56 s on 8 vCPUs (AMD EPYC).", "HSE06 single point (130 atoms): 22 s on one H200.", "ωB97M-V single point (130 atoms): 39 s on one H200."]}